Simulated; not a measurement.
{"formula": "Sc2Hf2Sn2C", "space_group": "I4/mmm", "property": "magnetic moments under pressure", "method": {"name": "r²SCAN, from cells of slightly less and more volume with the shape and atoms relaxed, at 0 K", "program": "dft", "known_error": "In our tests of r²SCAN on three strongly magnetic metals, the net moment's fall with pressure was within 12% of the measured one in two of them, but three times too small in YFe₂, and in 29 crystals whose d ln m/d ln V was 1 or more, another meta-GGA found no magnetic order in half, and typically differed by a factor of two in the rest."}, "notes": ["The values leave out spin–orbit coupling."], "caution": "The crystal's structure or ground state is in some doubt; see the notes after the results.", "structure": {"cell": {"a": 4.431, "c": 15.022}, "sites": [["Sc", "4e", 0, 0, 0.1552], ["Hf", "4c", 0, 0.5, 0], ["Sn", "4e", 0, 0, 0.3562], ["C", "2a", 0, 0, 0]], "relaxed_in": "r²SCAN", "starting_structure": "a calculated one from the Alexandria database"}, "values": {"log_moment_slope_with_log_volume": 3.14, "hydrostatic_bulk_modulus_GPa": 99.9}, "ground_state": {"method": "r²SCAN", "program": "dft", "energy_above_hull_meV_per_atom": 80, "magnetic_order": "ferromagnetic", "kind_of_order_is_decided_in_this_method": false}, "notes_on_the_results": {"notes": ["With 2% less and more volume (steps of 0.02 in ln V), and the shape and atoms relaxed, in the same magnetic order, the pressure changes by +2.09 and −1.90 GPa, which is a bulk modulus of 99.9 GPa. Each 1% of volume changes a by 0.31% and c by 0.38%.", "The integral of the spin density's size, which is 0.07 μB per atom, changes by −5.70% when squeezed and by +6.85% when stretched, so d ln m/d ln V is 3.14. The net moment changes by −0.020 and +0.024 μB per formula unit.", "The remaining notes are on the crystal's structure and ground state.", "DFT often gives a metal weak moments that the real one lacks, so this one's may not be real."]}, "run_times": {"this_property": ["r²SCAN relaxation in a fixed cell, 5 runs (7 atoms, 576 k-points, spin-polarised): from 20 s (3 steps) to 51 s (4 steps) on 16 vCPUs, summing to 2.6 min."]}}